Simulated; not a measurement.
{"formula": "CH6N6O", "space_group": "P2_1/c", "property": "Bader charges", "method": {"name": "r²SCAN+rVV10, with Bader's analysis of the density", "program": "our DFT code", "known_error": "In our tests on over 100 crystals, our DFT code's and VASP's mean charges of an element differed by 0.01 e in the median, and by about 0.3 e at most, in perchlorates, where our DFT code's match a calculation with all the electrons."}, "notes": ["Sites are numbered by element in the order of the structure's list, and are given only where an element's atoms differ by 0.05 e or more.", "A Bader charge is not an oxidation state: in a salt it's usually smaller, and in an alloy it also counts how the atoms share the space.", "Our own script averages the atoms' charges, and gives any maximum of the density on a bond between two like atoms of a non-metal or metalloid to those atoms.", "The remaining notes are on the crystal's structure and ground state.", "In a crystal of molecules, the gap in r²SCAN+rVV10 was typically 35 to 45% narrower than by G₀W₀ in our tests."], "structure": {"cell": {"a": 10.523, "b": 6.594, "c": 6.577, "beta": 102}, "sites": [["C", "4e", 0.2014, 0.2099, 0.3234], ["H", "4e", 0.0303, 0.7381, 0.0916], ["H", "4e", 0.1151, 0.6226, 0.443], ["H", "4e", 0.1192, 0.6186, 0.9482], ["H", "4e", 0.1937, 0.7382, 0.6534], ["H", "4e", 0.4092, 0.598, 0.7224], ["H", "4e", 0.4008, 0.6252, 0.9677], ["O", "4e", 0.0976, 0.1107, 0.3091], ["N", "4e", 0.1141, 0.7501, 0.0335], ["N", "4e", 0.2193, 0.0878, 0.8324], ["N", "4e", 0.3224, 0.1281, 0.3347], ["N", "4e", 0.3506, 0.5764, 0.8264], ["N", "4e", 0.3479, 0.054, 0.8473], ["N", "4e", 0.4115, 0.2213, 0.8498]], "relaxed_in": "r²SCAN+rVV10", "starting_structure": "a measured one from the Crystallography Open Database"}, "values": {"mean_charges_e": {"C": 1.85, "H": 0.48, "O": -1.29, "N": -0.57}, "charges_of_unlike_sites_e": {"H1": 0.51, "H2": 0.5, "H3": 0.51, "H4": 0.48, "H5": 0.45, "H6": 0.43, "N1": -1.2, "N2": -0.76, "N3": -0.51, "N4": -0.71, "N5": -0.13, "N6": -0.14}, "mean_basin_volumes_Å3": {"C": 4.3, "H": 2.7, "O": 15.9, "N": 12.5}}, "ground_state": {"method": "r²SCAN+rVV10", "program": "our DFT code", "energy_above_hull_meV_per_atom": 215, "magnetic_order": "none"}, "notes_on_the_results": {"notes": ["The remaining notes are on the crystal's structure and ground state.", "Its volume ends 6% smaller than in the measured structure from which it began. The calculation leaves out thermal and zero-point expansion."]}, "run_times": {"this_property": ["Our DFT code, r²SCAN+rVV10 single point with Bader charges (56 atoms, 90 k-points): 19 s on 16 vCPUs (AMD EPYC)."]}}